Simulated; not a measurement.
{"formula": "CeAu4Cd2", "space_group": "I4/mmm", "property": "surface energy and work function", "of": {"face": "(1 0 1)", "termination": "half a plane of Ce, with Cd at 1.10 Å beneath it as cut"}, "method": {"name": "r²SCAN on a slab", "program": "dft", "known_error": "In our r²SCAN tests on four faces of Fe and Ni, work functions were 0.25 to 1.0 eV too low, and Fe's mean surface energy matched measurement; other magnets' are untested."}, "notes": ["The slab was started in the crystal's magnetic order, and no other was tried at the face.", "Its f electrons can settle in other orbitals than the crystal's, which isn't checked directly. In our tests that moved a metal's surface energy by about 0.1 J/m², and made an oxide's far too high.", "The surface stress is rough: in our test on one face of a metal, it went from 0.8 to 1.9 N/m with the mesh and the thickness.", "The moments are sizes, for each element's outermost atoms, however deep those lie. Each is within a sphere whose radius is about 0.4 of its atom's shortest bond, so a change in that bond at the face changes the value by that alone.", "The cut leaves half of one plane on each side, and a face that ends in a whole plane can have very different values.", "The cut breaks 18.4 Ce–Au (3.09 to 3.42 Å), 12.3 Au–Cd (2.95 Å), 6.1 Au–Au (3.00 Å) and 3.1 Cd–Cd (2.79 Å) bonds per nm², for the two new faces together.", "The slab is bare and stoichiometric. A learned potential (PET-OMat) chose its cut and starting positions, from which r²SCAN relaxed it. A reconstruction may have been missed, and no other thickness was tried.", "The values leave out spin–orbit coupling.", "The remaining notes are on the crystal's structure and ground state.", "r²SCAN leaves the 4f electron of trivalent Ce at the Fermi level, which can make an insulator a metal. A partly filled 4f shell has several states in r²SCAN, and a calculation can end in one that is up to 0.1 eV per atom above the lowest.", "r²SCAN can give a metal moments that are too large, or that the real one lacks, and can choose the wrong order."], "caution": "Some of these results are doubtful; see the notes after them.", "structure": {"cell": {"a": 7.178, "c": 5.58}, "sites": [["Ce", "2a", 0, 0, 0], ["Au", "8h", 0.3043, 0.3043, 0], ["Cd", "4d", 0, 0.5, 0.25]], "relaxed_in": "r²SCAN", "starting_structure": "a calculated one from the Open Quantum Materials Database", "slab": {"atoms": 56, "thickness_A": 17.6, "surface_cell": {"a": 5.79, "b": 11.58, "gamma": 76.6}}}, "values": {"surface_energy_J_per_m2": 1.02, "work_function_eV": 3.35, "tensile_surface_stress_averaged_over_directions_N_per_m": 0.9, "outer_atoms_move_out_from_slab_middle_A": {"Ce": -0.4}, "moment_within_spheres_of_topmost_atoms_μB": {"Ce": 1.08}, "their_moment_within_spheres_in_the_crystal_μB": {"Ce": 1.0}}, "ground_state": {"method": "r²SCAN", "program": "dft", "energy_above_hull_meV_per_atom": 0, "magnetic_order": "antiferromagnetic"}, "notes_on_the_results": {"notes": ["Those differ slightly, which adds to the error of any difference between the runs, and can by itself fail a check.", "Another cut of this face, which the learned potential puts about as low or lower, wasn't calculated to the end or failed a check."]}, "run_times": {"this_property": ["The learned potential PET-OMat, first guess at the structure, which DFT may not use (14 atoms): 9 s on 4 vCPUs (AMD EPYC).", "The learned potential PET-OMat, screening and relaxations of candidate slabs, 3 runs (at most 96 atoms): from 37 s (1 face) to 4.9 min (12 faces) on 16 vCPUs, summing to 6.3 min.", "r²SCAN relaxation in a fixed cell, 4 runs (spin-polarised, cell with vacuum): from 13 min (42 atoms, 16 k-points, 5 steps) to 17 min (56 atoms, 28 k-points, 6 steps) on 16 vCPUs (AMD EPYC), summing to 57 min.", "r²SCAN single point, 7 runs (spin-polarised): from 3.4 min (14 atoms, 684 k-points) to 62 min (42 atoms, 60 k-points, cell with vacuum) on 16 vCPUs (AMD EPYC), summing to 2.4 h.", "r²SCAN relaxation in a fixed cell, with its SCF unconverged, 2 runs (spin-polarised, cell with vacuum): 50 min (42 atoms, 16 k-points) and 58 min (28 atoms, 49 k-points, 2 steps) on 16 vCPUs (AMD EPYC).", "r²SCAN relaxation in a fixed cell, 2 runs (spin-polarised, cell with vacuum): 2.4 h (28 atoms, 49 k-points, 6 steps) and 4.1 h (42 atoms, 16 k-points, 5 steps) on 32 vCPUs.", "r²SCAN single point, with its SCF unconverged (28 atoms, 100 k-points, spin-polarised, cell with vacuum): 45 min on 16 vCPUs (AMD EPYC).", "r²SCAN single point, with its SCF unconverged (42 atoms, 36 k-points, spin-polarised, cell with vacuum): 50 min on 32 vCPUs (AMD EPYC).", "r²SCAN single point, 2 runs (spin-polarised, cell with vacuum): 90 min (28 atoms, 100 k-points) and 2.4 h (42 atoms, 36 k-points) on 32 vCPUs (Intel Xeon).", "r²SCAN single point (14 atoms, 800 k-points, spin-polarised): 11 min on 16 vCPUs (AMD EPYC).", "r²SCAN single point, out of memory (42 atoms, 36 k-points, spin-polarised, cell with vacuum): 3 s on 32 vCPUs (AMD EPYC).", "Together these used 456 vCPU-hours.", "These runs were for 6 cuts of its faces together."]}}